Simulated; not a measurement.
{"formula": "Y4GeTe4", "space_group": "C2/m", "property": "point defect", "of": {"defect": "Ge vacancy"}, "method": {"name": "r²SCAN+rVV10 supercell at one k-point, searched from several starting structures in PBEsol, corrected for its size, and set against HSE06's band edges", "program": "VASP 6.6.1, with our DFT code for the band edges and the permittivity, and pydefect 0.10.1 for the correction", "known_error": "Seven anion vacancies' levels were 0.6 eV from measured ones on average; formation energies were 0.5 eV off for Schottky and Frenkel pairs, nearly all in halides, and a like calculation of neutral oxygen vacancies was 0.8 eV off; those tests had no host whose gap r²SCAN closes."}, "notes": ["Charges from +4 to +2 were calculated, in a supercell of 54 atoms whose images lie 11.3 Å apart. There, at one mean-value k-point, away from Γ, VASP relaxed six defect structures with PBEsol, and then, with r²SCAN+rVV10, the best at each charge that the defect held. A relaxation stops, often at its first step in the second functional, once it is predicted to gain under 4 meV more in the first or 8 meV in the second, and that gain is counted. One that runs out of steps may have up to 50 meV left. The size correction (after Kumagai and Oba) uses a static permittivity of 17 to 24 by axis, from our DFT code's perturbation theory with r²SCAN. That functional gives this crystal next to no gap, so the permittivity is a rough one, from a coarse k-mesh that avoids the points of high symmetry."], "caution": "Some of these results are doubtful; see the notes after them.", "values": {"host_band_gap_eV": 0.17, "stable_charges": [2, 1], "further_charges_may_be_stable": true, "transition_levels": [{"charges": "+2/+1", "above_valence_band_eV": null, "below_conduction_band_eV": null}], "formation_energy_with_fermi_level_at_valence_band_top_eV": {"+4": 2.79, "+3": 2.06, "+2": 1.87, "+1": null}, "formation_energy_with_fermi_level_in_mid_gap_eV": 2.05, "growth_for_these_energies": {"favours_the_defect": "most", "chemical_potentials_from_elements_at_0_K_eV": {"Ge": -0.5}, "in_equilibrium_with": ["solid Y₅GeTe₅ from Alexandria"]}, "opposite_growth": {"chemical_potentials_from_elements_at_0_K_eV": {"Ge": 0.0}, "in_equilibrium_with": ["elemental Ge"], "adds_to_formation_energy_eV": 0.5}}, "structure": {"cell": {"a": 14.326, "b": 4.29, "c": 10.53, "beta": 120.02}, "sites": [["Y", "4i", 0.1922, 0, 0.2917], ["Y", "4i", 0.4102, 0, 0.0944], ["Ge", "2a", 0, 0, 0], ["Te", "4i", 0.1945, 0, 0.7979], ["Te", "4i", 0.3987, 0, 0.5952]], "relaxed_in": "r²SCAN+rVV10", "starting_structure": "a guess, made by putting other elements into another crystal's structure, and relaxing or resizing it with learned potentials"}, "ground_state": {"method": "r²SCAN+rVV10", "program": "our DFT code", "energy_above_hull_meV_per_atom": 0, "magnetic_order": "none"}, "notes_on_the_results": {"notes": ["Aligned by the mean electrostatic potential, HSE06's valence-band top lies 0.13 eV below r²SCAN+rVV10's, and its conduction-band bottom 0.05 eV above r²SCAN+rVV10's, whose gap is 0.00 eV with the supercell's settings. Since its bands meet or nearly do, r²SCAN+rVV10's edges needn't be the same states as HSE06's, so whatever rests on them is rough. Spin–orbit coupling is left out, and may narrow that gap by up to a few tenths of an eV. Unless it is said below, a deep level stays put while those edges move, so its depth changes by that edge's shift.", "The level (+2/+1) isn't settled: at a charge of +1, not every starting structure settled in the search for a distortion that traps its electron. It isn't known whether the defect can turn negative.", "At a charge of +2, its 6 nearest Y (at first 2.92 Å away) move about 0.15 Å outwards.", "These further numbers aren't settled. With a calculated band mass of 0.25 free-electron masses, a hydrogen-like model would bind the electron at a charge of +1 by roughly 0.032 eV.", "With the Fermi level at the valence-band top, Te on Ge's site and a distant vacancy of Te together cost 1.0 eV less, so there this vacancy may turn into such a pair. Whether a charge more negative than +1 is stable isn't known, since that turns on an energy that this method can't give.", "These numbers aren't settled, and are only for information. With the Fermi level at the valence-band top, the formation energy came out at 2.02 eV or less at a charge of +1 and 2.18 eV or less at 0. A bound isn't a run's energy, but that of the next charge with a weakly bound carrier added.", "With so narrow a gap in r²SCAN the bands are far from parabolic, so the band mass is rough, and so is a shallow level's depth.", "The remaining notes are on the crystal's structure and ground state.", "The ground state's bands, in r²SCAN+rVV10, touch or overlap only slightly, and that functional can close a real gap."]}, "run_times": {"this_property": ["Our DFT code, r²SCAN single point (9 atoms, 36 k-points): 16 s on 4 vCPUs (Intel Xeon).", "Our DFT code, r²SCAN single point (9 atoms, 300 k-points): 16 s on 16 vCPUs (Intel Xeon).", "Our DFT code, r²SCAN single point with band energies, 2 runs (9 atoms, 180 k-points): 9 s (bands at 27 k-points) and 21 s (bands at 233 k-points) on 16 vCPUs.", "Our DFT code, r²SCAN single point with band energies (9 atoms, 81 k-points, bands at 4 k-points): 22 s on 4 vCPUs (Intel Xeon).", "Our DFT code, HSE06 single point with band energies, 2 runs (9 atoms, 81 k-points, bands at 5 k-points): 3.5 to 4.8 min each on 16 vCPUs.", "Our DFT code, r²SCAN DFPT permittivity and Born charges with their ground state (9 atoms, 30 k-points): 2.5 min on 16 vCPUs (Intel Xeon).", "Our DFT code, r²SCAN DFPT Γ-point phonons with their ground state (9 atoms, 30 k-points): 4.7 min on 16 vCPUs (AMD EPYC).", "pydefect, finite-size charge corrections, 9 runs: 2 to 3 s each on 4 vCPUs, summing to 19 s.", "Its runs, timed or not, include those on the perfect crystal, and any on an element, but not those behind its hull of competing phases."]}}